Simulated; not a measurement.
{"formula": "AgH3C5O3S", "space_group": "P-1", "property": "Seebeck coefficient against doping and temperature", "of": {"carriers": "electrons"}, "method": {"name": "Boltzmann equation at a constant relaxation time, on HSE06's bands with spin–orbit coupling, as our own script fitted them to its levels and r²SCAN's", "program": "The DFT code and BoltzTraP2 26.3.1", "known_error": "In our only tests with gaps over 1 eV in r²SCAN, on three oxides and TiCoSb, whose gaps reach 2.2 eV, it fell short of all 14 measured coefficients, typically by a third."}, "notes": ["BoltzTraP2 interpolated the bands from 266 k-points that symmetry leaves distinct, and misses further points near the edges by about 1 meV.", "Each mass is that of one parabolic band with as many electrons and the same conductivity or Seebeck coefficient.", "While one sign of carrier conducts, the coefficient depends on how the relaxation time changes with energy, and not on its length. The second set of values has scattering in proportion to the density of states, which in doped crystals missed measurements by more, nearly always falling short, and sometimes had the wrong sign.", "The highest power factor is sought among the dopings of 10¹⁷ to 10²¹ per cm³ that give the coefficient the carriers' own sign, and leave the Fermi level within 0.5 eV of the gap.", "Doping only moves the Fermi level in the static crystal's bands, which is crude at 10²¹ per cm³. Phonon drag and polarons are left out, and whether the crystal can be so doped or so heated isn't calculated.", "The remaining notes are on the crystal's structure and ground state.", "r²SCAN puts Cu's and Ag's filled d levels too high, so such a compound's gap is typically 0.6 to 1.1 eV too narrow, and can close."], "caution": "Some of these results are doubtful; see the notes after them.", "structure": {"cell": {"a": 5.16, "b": 7.613, "c": 7.702, "alpha": 94.37, "beta": 106.73, "gamma": 94}, "sites": [["Ag", "2i", 0.205, 0.2636, 0.4026], ["H", "2i", 0.3083, 0.4316, 0.9767], ["H", "2i", 0.4026, 0.7066, 0.763], ["H", "2i", 0.4575, -0.0069, 0.2986], ["C", "2i", 0.0156, 0.2096, 0.8893], ["C", "2i", 0.0781, 0.9619, 0.0782], ["C", "2i", 0.2453, 0.3016, 1.0053], ["C", "2i", 0.3219, 0.0576, 0.1932], ["C", "2i", 0.4027, 0.2258, 0.1576], ["O", "2i", -0.0045, 0.5224, 0.3002], ["O", "2i", 0.1302, 0.8173, 0.4638], ["O", "2i", 0.432, 0.6797, 0.3145], ["S", "2i", 0.1493, 0.6937, 0.3122]], "relaxed_in": "r²SCAN", "starting_structure": "a measured one from the Crystallography Open Database"}, "values": {"net_doping_per_cm3": [1e+18, 1e+19, 1e+20, 1e+21], "seebeck_coefficient_microvolt_per_K": {"300 K": [-683, -484, -287, -93], "600 K": [-726, -527, -328, -122], "900 K": [-740, -541, -342, -133]}, "seebeck_coefficient_with_scattering_by_density_of_states_microvolt_per_K": {"300 K": [-630, -432, -238, -58], "600 K": [-696, -498, -299, -97], "900 K": [-720, -522, -323, -116]}, "seebeck_coefficient_by_axis_microvolt_per_K": {"best conducting": {"300 K": [-685, -487, -290, -95], "600 K": [-728, -530, -331, -126], "900 K": [-743, -544, -345, -137]}, "second": {"300 K": [-686, -487, -290, -91], "600 K": [-722, -524, -324, -114], "900 K": [-734, -536, -336, -125]}, "third": {"300 K": [-611, -412, -215, -58], "600 K": [-702, -504, -306, -119], "900 K": [-734, -536, -338, -137]}}, "conductivity_over_relaxation_time_1e18_per_ohm_m_s": {"300 K": [0.0042, 0.042, 0.41, 3.1], "600 K": [0.0023, 0.023, 0.23, 1.8], "900 K": [0.0015, 0.015, 0.15, 1.2]}, "conductivity_over_relaxation_time_by_axis_1e18_per_ohm_m_s": {"best conducting": {"300 K": [0.0077, 0.077, 0.75, 5.8], "600 K": [0.0043, 0.043, 0.42, 3.4], "900 K": [0.0029, 0.029, 0.28, 2.4]}, "second": {"300 K": [0.0045, 0.045, 0.44, 3.4], "600 K": [0.0025, 0.025, 0.25, 1.9], "900 K": [0.0016, 0.016, 0.16, 1.3]}, "third": {"300 K": [0.00045, 0.0044, 0.039, 0.16], "600 K": [0.00017, 0.0017, 0.016, 0.11], "900 K": [0.0001, 0.001, 0.01, 0.08]}}, "fermi_level_above_the_conduction_band_bottom_eV": {"300 K": [-0.15, -0.09, -0.03, 0.05], "600 K": [-0.36, -0.24, -0.12, 0.01], "900 K": [-0.58, -0.4, -0.22, -0.03]}, "conductivity_mass_in_electron_masses": {"300 K": [6.7, 6.7, 6.9, 9.1], "600 K": [12, 12, 12, 15], "900 K": [18, 18, 19, 23]}, "seebeck_mass_in_electron_masses": {"300 K": [4.3, 4.3, 4.3, 3.3], "600 K": [3.0, 3.0, 3.0, 2.3], "900 K": [2.2, 2.2, 2.2, 1.7]}, "highest_power_factor_over_relaxation_time_1e10_W_per_m_K2_s": {"300 K": 4.4, "600 K": 3.6, "900 K": 2.7}, "doping_at_that_power_factor_per_cm3": {"300 K": 3e+20, "600 K": 4e+20, "900 K": 5e+20}, "seebeck_coefficient_at_that_power_factor_microvolt_per_K": {"300 K": -187, "600 K": -200, "900 K": -206}, "gap_of_these_bands_eV": 3.7}, "ground_state": {"method": "r²SCAN", "program": "dft", "energy_above_hull_meV_per_atom": 251, "magnetic_order": "none"}, "notes_on_the_results": {"notes": ["The electrons are so heavy that they may hop rather than move in bands, which the calculation assumes.", "The bands are r²SCAN's, corrected by a fit to HSE06's own levels at 40 k-points. Near the edges the fit misses a point that is left out of it by about 6 meV, on average.", "The bands have a gap of 3.70 eV, against a gap of 2.80 eV in r²SCAN with spin–orbit coupling.", "Within 0.3 eV of their bottom, the conduction bands have minima at the zone-boundary point k = (0, 0.5, 0) (one valley). Here k is in the reciprocal axes of the conventional cell. Valleys with a barrier of under 15 meV between them count as one.", "The values without an axis are for grains of all orientations side by side. In so low a symmetry the axes are the conductivity's principal ones, which are found anew at each doping and temperature. It can conduct under 5% as well along the third as it does at best, so the coefficient there is of little use."]}, "run_times": {"this_property": ["r²SCAN+SOC single point with band energies, 5 runs (26 atoms, 40 k-points): from 16 s (bands at 10 k-points) to 56 s (bands at 74 k-points) on 16 vCPUs (AMD EPYC), summing to 3.5 min.", "Gaussian-process model of a hybrid's correction to the bands, 3 runs: 1 to 2 s each on 4 vCPUs (Intel Xeon), summing to 4 s.", "HSE06+SOC single point with band energies, 2 runs (26 atoms, 18 k-points, light settings): 2.1 min (bands at 12 k-points) and 2.4 min (bands at 18 k-points) on 16 vCPUs (AMD EPYC).", "BoltzTraP2, band interpolation and Boltzmann transport (26 atoms, 7 bands, 266 irreducible k-points): 3 s on 4 vCPUs (Intel Xeon).", "BoltzTraP2, band interpolation and search for valleys (26 atoms, 7 bands, 266 irreducible k-points): 2 s on 4 vCPUs (Intel Xeon).", "Together these used 2.1 vCPU-hours."]}}